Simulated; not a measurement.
{"formula": "BN", "space_group": "P6_3/mmc", "property": "orbital make-up of the electronic states", "method": {"name": "r²SCAN+rVV10, with Löwdin's projections of the states", "program": "our DFT code", "known_error": "In our tests on 61 crystals, our DFT code and VASP agreed within 0.05 eV on a centre and 1 point on a share nine times in ten, but another choice of orbitals often changes a share by 10 to 60% of itself, and typically moves a centre by 0.1 eV, or by 0.3 for an early metal's d and 0.7 for a metal's p."}, "notes": ["Our DFT code projects the states on free atoms' orbitals, made orthogonal by Löwdin's method, and our own script averages over energy, so counts and shares are approximate.", "A shell's centre is the mean energy of the middle 80% of its filled states, over all its element's atoms, and its marks are the means around their 10% and 90% points. Its count includes its share of the bonds, so a formally empty shell has one too.", "What a shell has below the lowest energy that is counted, as in the 2s bands of N, O and F, is left out, so its count can be short.", "Energies are from the valence-band top, and states are counted down to −12 eV. A shell may have gaps between its marks, so its centre is a mean and needn't be a level. Weight in a distant band can pull a mark far out, and the centre too.", "The shares of the highest filled and the lowest empty state are means over any states that are degenerate with them. Those within 0.3 eV can differ, since a flatter band nearby can outweigh that state.", "The rest of the states lies in shells that aren't named, such as most elements' outer s, or in no orbital, as between the atoms.", "The remaining notes are on the crystal's structure and ground state.", "A crystal with this formula and space group has been made, but this one began from another, predicted structure, and needn't have the same arrangement of atoms.", "The gap in r²SCAN+rVV10 is typically 20 to 30% too narrow, by our tests."], "values": {"filled_shells": {"B 2p": {"electrons_per_atom": 1.3, "centre_eV": -4.24, "lower_mark_eV": -7.7, "upper_mark_eV": -1.6}, "N 2p": {"electrons_per_atom": 4.2, "centre_eV": -4.2, "lower_mark_eV": -8.2, "upper_mark_eV": -1.0}}, "shares_within_0.3_eV_of_the_valence_band_top_percent": {"N 2p": 95, "B 2p": 4, "the rest": 1}, "shares_within_0.3_eV_of_the_conduction_band_bottom_percent": {"B 2p": 95, "N 2p": 4, "the rest": 1}, "shares_of_the_highest_filled_state_percent": {"N 2p": 98, "B 2p": 1, "the rest": 1}, "shares_of_the_lowest_empty_state_percent": {"B 2p": 99, "the rest": 1}}, "structure": {"cell": {"a": 2.5, "c": 6.587}, "sites": [["B", "2b", 0, 0, 0.25], ["N", "2c", "1/3", "2/3", 0.25]], "relaxed_in": "r²SCAN+rVV10", "starting_structure": "a calculated one from the Alexandria database"}, "ground_state": {"method": "r²SCAN+rVV10", "program": "our DFT code", "energy_above_hull_meV_per_atom": 0, "magnetic_order": "none"}, "run_times": {"this_property": ["Our DFT code, r²SCAN+rVV10 single point with density of states (4 atoms, 576 k-points, 5,625-point k-mesh for the density of states): 5 s on 4 vCPUs (AMD EPYC)."]}}